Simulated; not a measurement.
{"series": "β-Hydride elimination from iPr in MMe3(iPr), in the gas", "what_changes": "the central atom, M", "about": "These values are gathered from the members' own records, and the series may have further members that aren't given here. A pair of members is compared in the methods that have both. The methods disagree on it if two put it in opposite orders, each by more than any stated margin, and it's otherwise too close to tell if one is within that margin. Signs are counted likewise. A percentage is null where the mean size is within the margin. Agreement between methods doesn't show that they're right.", "quantities": [{"quantity": "the reaction's enthalpy at 298 K, in kJ/mol", "methods_and_checks": ["Single points, in Gaussian bases, on PBE0-D3(BJ) structures, with shared vibrational and spin–orbit terms. CCSD(T) is in a triple-zeta basis, with MP2's correction to quadruple zeta. A member may never have been made. The check that follows covers only the members that are marked as within it. On 16 measured enthalpies of reductive elimination (of H2, CH4, SiH4 or a halogen, mostly from groups 13 and 14), ωB97M-V is off by a mean of 11 kJ/mol (3.7%), and passes the marks that were set beforehand."], "members": [{"member": "SiMe3(iPr)", "ωB97M-V": 115.1, "PBE0-D3(BJ)": 124.3, "r²SCAN-D4": 114.9, "ωB97M(2)": 114.7, "CCSD(T)": 111.2}, {"member": "GeMe3(iPr)", "ωB97M-V": 103.9, "PBE0-D3(BJ)": 113.1, "r²SCAN-D4": 104.0, "ωB97M(2)": 106.0, "CCSD(T)": 104.3}, {"member": "SnMe3(iPr)", "ωB97M-V": 92.2, "PBE0-D3(BJ)": 102.3, "r²SCAN-D4": 93.2, "ωB97M(2)": 95.1, "CCSD(T)": 94.1}], "agreement": {"margin": 4.0, "all methods": {"on_each_member's_sign": {"agree": 3, "disagree": 0}, "on_each_pair's_order": {"agree": 3, "disagree": 0}}, "PBE0-D3(BJ) against ωB97M-V": {"on_each_member's_sign": {"agree": 3, "disagree": 0}, "on_each_pair's_order": {"agree": 3, "disagree": 0}, "mean_difference": 9.5, "mean_absolute_difference_as_percent_of_the_mean_size": 9.2, "mean_absolute_difference_in_changes_between_members_as_percent_of_their_mean_size": 3.9}, "r²SCAN-D4 against ωB97M-V": {"on_each_member's_sign": {"agree": 3, "disagree": 0}, "on_each_pair's_order": {"agree": 3, "disagree": 0}, "mean_difference": 0.3, "mean_absolute_difference_as_percent_of_the_mean_size": 0.4, "mean_absolute_difference_in_changes_between_members_as_percent_of_their_mean_size": 5.2}, "ωB97M(2) against ωB97M-V": {"on_each_member's_sign": {"agree": 3, "disagree": 0}, "on_each_pair's_order": {"agree": 3, "disagree": 0}, "mean_difference": 1.53, "mean_absolute_difference_as_percent_of_the_mean_size": 1.7, "mean_absolute_difference_in_changes_between_members_as_percent_of_their_mean_size": 14.4}, "CCSD(T) against ωB97M-V": {"on_each_member's_sign": {"agree": 3, "disagree": 0}, "on_each_pair's_order": {"agree": 3, "disagree": 0}, "mean_difference": -0.533, "mean_absolute_difference_as_percent_of_the_mean_size": 2.0, "mean_absolute_difference_in_changes_between_members_as_percent_of_their_mean_size": 25.3}}}, {"quantity": "the saddle point's enthalpy over the separate reactants at 298 K, in kJ/mol", "methods_and_checks": ["Single points, in Gaussian bases, on PBE0-D3(BJ) structures, with shared vibrational and spin–orbit terms. CCSD(T) is in a triple-zeta basis, with MP2's correction to quadruple zeta. A member may never have been made. The check that follows covers only the members that are marked as within it. A check on 9 measured activation energies (of β-hydride elimination from alkyls of B, Al and Ga, and of the decay of SiH4, Si2H6 and GeH4) missed its marks, as only 5 gave a saddle in PBE0. With ωB97M-V added for such saddles, 9 of the same cases give one, and ωB97M-V is off by a mean of 10 kJ/mol (6.3%), and most on Si2H6, whose saddle lies under its products. Its changes between like molecules are 83% off, and too few are clear for a verdict."], "members": [{"member": "SiMe3(iPr)", "ωB97M-V": 374.9, "PBE0-D3(BJ)": 364.4, "r²SCAN-D4": 355.6, "ωB97M(2)": 381.3, "CCSD(T)": 378.1}, {"member": "GeMe3(iPr)", "ωB97M-V": 395.6, "PBE0-D3(BJ)": 383.2, "r²SCAN-D4": 373.2, "ωB97M(2)": 402.5, "CCSD(T)": 399.9}, {"member": "SnMe3(iPr)", "ωB97M-V": 330.0, "PBE0-D3(BJ)": 320.2, "r²SCAN-D4": 305.2, "ωB97M(2)": 335.6, "CCSD(T)": 332.2}], "agreement": {"margin": 4.0, "all methods": {"on_each_member's_sign": {"agree": 3, "disagree": 0}, "on_each_pair's_order": {"agree": 3, "disagree": 0}}, "PBE0-D3(BJ) against ωB97M-V": {"on_each_member's_sign": {"agree": 3, "disagree": 0}, "on_each_pair's_order": {"agree": 3, "disagree": 0}, "mean_difference": -10.9, "mean_absolute_difference_as_percent_of_the_mean_size": 3.0, "mean_absolute_difference_in_changes_between_members_as_percent_of_their_mean_size": 4.0}, "r²SCAN-D4 against ωB97M-V": {"on_each_member's_sign": {"agree": 3, "disagree": 0}, "on_each_pair's_order": {"agree": 3, "disagree": 0}, "mean_difference": -22.2, "mean_absolute_difference_as_percent_of_the_mean_size": 6.0, "mean_absolute_difference_in_changes_between_members_as_percent_of_their_mean_size": 8.4}, "ωB97M(2) against ωB97M-V": {"on_each_member's_sign": {"agree": 3, "disagree": 0}, "on_each_pair's_order": {"agree": 3, "disagree": 0}, "mean_difference": 6.3, "mean_absolute_difference_as_percent_of_the_mean_size": 1.7, "mean_absolute_difference_in_changes_between_members_as_percent_of_their_mean_size": 2.0}, "CCSD(T) against ωB97M-V": {"on_each_member's_sign": {"agree": 3, "disagree": 0}, "on_each_pair's_order": {"agree": 3, "disagree": 0}, "mean_difference": 3.23, "mean_absolute_difference_as_percent_of_the_mean_size": 0.9, "mean_absolute_difference_in_changes_between_members_as_percent_of_their_mean_size": 3.2}}}]}